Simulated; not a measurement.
{"formula": "FrGaP", "space_group": "Immm", "property": "relaxed structure and formation energy", "method": {"name": "r²SCAN+rVV10", "program": "dft", "known_error": "On compounds with a large volume per atom in our tests, it missed measured formation enthalpies by 0.06 eV per atom and volumes by 1.7% on average."}, "notes": ["A learned potential took the relaxation's first steps, and DFT finished it. No distortion of lower symmetry was looked for, except any that an order of spins or orbitals brings, so the crystal may be unstable against one.", "The values with spin–orbit coupling rest on a further run, with no atom moved. All the others leave it out.", "The hull is built from a list of measured and predicted phases of these elements, in the same method. Most of those were relaxed by a learned potential and then loosely by DFT, which in a few left the potential's cell as it was.", "Our list of phases has no other structure of this formula, so none was compared.", "Nearly all the compounds of Fr from which the hull is built are copies of like elements' compounds, so a missing competing phase is likelier than usual.", "Francium has no stable isotope, so this crystal is radioactive."], "caution": "Some of these results are doubtful; see the notes after them.", "values": {"formation_energy_eV_per_atom": -0.446, "energy_above_hull_meV_per_atom": 36, "band_gap_eV": 0.0, "states_at_fermi_level_per_eV_per_atom": 0.26, "unenhanced_sommerfeld_coefficient_mJ_per_K2_per_mol_of_atoms": 0.62, "density_g_per_cm3": 5.36, "volume_Å3_per_atom": 33.41, "magnetic_order": "none", "formation_energy_with_spin_orbit_eV_per_atom": -0.451, "band_gap_with_spin_orbit_eV": 0.0, "states_at_fermi_level_with_spin_orbit_per_eV_per_atom": 0.26, "dimensions_of_bonding": 3, "is_polar": false, "nearest_neighbours_Å": {"Ga–P": 2.3, "Fr–P": 3.69}, "neighbours": {"Fr": "6 P (4 at 3.69 and 2 at 4.12 Å), 2 Fr at 3.86 Å and 4 Ga at 3.99 Å", "Ga": "2 P at 2.30 Å and 1 Ga at 2.48 Å", "P": "2 Ga at 2.30 Å (114° apart) and 6 Fr (4 at 3.69 and 2 at 4.12 Å) [distorted PGa₂Fr₆ square antiprism]"}, "lowest_mixture_of_other_formulas": [{"formula": "Fr3GaP2", "space_group": "P2_1/c", "share_of_atoms": 0.6, "formation_energy_eV_per_atom": -0.533, "structure_is_by_analogy": true}, {"formula": "GaP", "space_group": "F-43m", "share_of_atoms": 0.267, "formation_energy_eV_per_atom": -0.515, "structure_is_from": "the Materials Project"}, {"formula": "FrGa3", "space_group": "I-4m2", "share_of_atoms": 0.133, "formation_energy_eV_per_atom": -0.192, "structure_is_by_analogy": true}], "energy_above_that_mixture_meV_per_atom": 36}, "structure": {"cell": {"a": 3.856, "b": 9.651, "c": 10.775}, "sites": [["Fr", "4i", 0, 0, 0.1963], ["Ga", "4g", 0, 0.3716, 0], ["P", "4h", 0, 0.2586, 0.5]], "relaxed_in": "r²SCAN+rVV10", "before_relaxation": {"source": "a guess, made by putting other elements into another crystal's structure, with its cell estimated from like compounds, by learned potentials and a fit to DFT's volumes", "space_group": "Immm", "cell": {"a": 3.876, "b": 9.709, "c": 10.952}, "sites": [["Fr", "4i", 0, 0, 0.1955], ["Ga", "4g", 0, 0.3729, 0], ["P", "4h", 0, 0.2584, 0.5]]}}, "notes_on_the_results": {"notes": ["The states at the Fermi level are averaged over about 0.1 eV. Its bands overlap so little that this average may be what gives it most of them, so they and the Sommerfeld coefficient are only rough.", "The formation energy is relative to bcc Fr (a calculated form, as the solid has never been made), α-Ga and black P (measured enthalpies usually start from red P or else from white P, which lies higher).", "The relaxed crystal is itself among the listed phases, one built by analogy with a form of CsGaP.", "No moments survive from a start with parallel spins.", "It has no gap, as the valence and conduction bands overlap, by at least 0.13 eV.", "With spin–orbit coupling it has no gap, as the valence and conduction bands overlap by at least 0.15 eV. Without it there is none, as they overlap by at least 0.13 eV. The two overlaps come from different k-points, so a change in them needn't all be the coupling's."]}, "run_times": {"relaxation_and_ground_state": ["The learned potential PET-MAD, first guess at the structure, which DFT may not use (6 atoms): 12 s on 4 vCPUs (AMD EPYC).", "r²SCAN+rVV10 single point, 3 runs (6 atoms): from 17 s (160 k-points, light settings) to 59 s (40 k-points, spin-polarised) on 4 vCPUs, summing to 98 s.", "r²SCAN+rVV10 single point (6 atoms, 640 k-points): 16 s on 16 vCPUs (Intel Xeon).", "r²SCAN+rVV10 relaxation (6 atoms, 192 k-points, 5 steps): 42 s on 16 vCPUs (Intel Xeon).", "r²SCAN+rVV10 single point with band energies, 2 runs (6 atoms, 288 k-points): 20 s (bands at 204 k-points) and 23 s (bands at 641 k-points) on 16 vCPUs (Intel Xeon).", "r²SCAN+rVV10 single point with band energies (6 atoms, 288 k-points, bands at 44 k-points): 30 s on 4 vCPUs (Intel Xeon).", "r²SCAN+rVV10 single point with density of states (6 atoms, 135 k-points, 1,080-point k-mesh for the density of states): 15 s on 16 vCPUs (Intel Xeon).", "r²SCAN+rVV10+SOC single point with density of states (6 atoms, 135 k-points, 1,080-point k-mesh for the density of states): 90 s on 16 vCPUs (Intel Xeon).", "r²SCAN+rVV10+SOC single point with band energies (6 atoms, 135 k-points, bands at 11 k-points): 42 s on 16 vCPUs (Intel Xeon).", "Together these used 75 vCPU-minutes."]}}